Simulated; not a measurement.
{"formula": "Nd3Ga", "space_group": "Pm-3m", "property": "plasma frequency and Fermi velocity", "method": {"name": "r²SCAN", "program": "Our DFT code and BoltzTraP2 26.3.1", "known_error": "In our tests on 28 metals, its plasma frequencies missed the measured ones by 13% in the median and were mostly too high, most of all in the magnets Fe and FeSn, at 1.7 and 2.6 times the measured."}, "notes": ["BoltzTraP2 interpolated the bands from 85 irreducible k-points. The sums over the Fermi surface are at 300 K, without spin–orbit coupling. The plasma frequency is Drude's, unscreened. All electrons are taken to have one mean free path λ, which isn't calculated. Correlations that make electrons heavier are left out.", "The remaining notes are on the crystal's structure and ground state.", "A real form can lie above another if it is made at high pressure or temperature. DFT can also misrank two forms, as r²SCAN puts rutile above anatase, and hcp Co above bcc.", "Nd is calculated as trivalent, with its 4f electrons held in the core, so their moment and levels are left out. Its PAW file is pslibrary's, regenerated with an added f projector that was set by agreement with VASP."], "caution": "The crystal's structure or ground state is in some doubt; see the notes after the results.", "values": {"plasma_frequency_eV": 4.08, "rms_fermi_velocity_1e5_m_per_s": 3.67, "resistivity_times_mean_free_path_1e-16_ohm_m2": 12.0}, "structure": {"cell": {"a": 4.849}, "sites": [["Nd", "3c", 0, 0.5, 0.5], ["Ga", "1a", 0, 0, 0]], "relaxed_in": "r²SCAN", "starting_structure": "a calculated one from the Materials Project"}, "ground_state": {"method": "r²SCAN", "program": "our DFT code", "energy_above_hull_meV_per_atom": 73, "magnetic_order_without_4f_moments": "none"}, "notes_on_the_results": {"notes": ["On their own k-mesh, these sums have 1.35 states per eV and atom at the Fermi level.", "The remaining notes are on the crystal's structure and ground state.", "Another structure of this formula, one from Alexandria in space group I-4, lies 29 meV per atom below the crystal."]}, "run_times": {"this_property": ["Our DFT code, r²SCAN single point with band energies, 3 runs (4 atoms, 500 k-points): from 8 s (bands at 40 k-points) to 13 s (bands at 320 k-points) on 4 vCPUs (AMD EPYC), summing to 30 s.", "BoltzTraP2, band interpolation and Boltzmann transport, 2 runs (4 atoms, 4 bands): 4 s (40 irreducible k-points) and 4 s (85 irreducible k-points) on 4 vCPUs (Intel Xeon).", "Together these used 2.5 vCPU-minutes."]}}